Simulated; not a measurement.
{"formula": "Nb5Fe4P4", "space_group": "I4/m", "property": "electric field gradients and quadrupole couplings", "method": {"name": "r²SCAN", "program": "dft", "known_error": "In our tests on 74 crystals, none a known magnet or with a U, 83 quadrupole couplings lay typically 10% from the measured ones, but small ones can be far off, and in four salts with nearly degenerate d orbitals Fe's Mössbauer splittings were mostly 1.6 to 3 times too large."}, "notes": ["The gradients are for atoms at rest. Vzz is the tensor's principal value of largest size. A coupling is the size of eQVzz/h, for the isotope's tabulated quadrupole moment Q (Stone, IAEA, INDC(NDS)-0833, 2021). A site's number counts its element's sites in the structure's order.", "The gradients are those of the magnetic state, whose order, uneven filling of the orbitals or slight distortion can give a site a gradient or an asymmetry that the structure's symmetry forbids. Where it makes a site's atoms differ, the largest is given. An NQR line leaves out the hyperfine field of that order, which would split it.", "The remaining notes are on the crystal's structure and ground state.", "r²SCAN puts the magnetic metals Cr, Fe and Co too low in energy beside many of their compounds, so one that has been made can seem unstable, most of all where that element is among its competing phases.", "r²SCAN can give a metal moments that are too large, or that the real one lacks, and can choose the wrong order."], "caution": "Some of these results are doubtful; see the notes after them.", "structure": {"cell": {"a": 10.091, "c": 3.487}, "sites": [["Nb", "2a", 0, 0, 0], ["Nb", "8h", 0.3035, 0.3696, 0], ["Fe", "8h", 0.103, 0.5814, 0], ["P", "8h", 0.0569, 0.2533, 0]], "relaxed_in": "r²SCAN", "starting_structure": "a calculated one from the Open Quantum Materials Database"}, "values": {"sites": {"Nb1": {"Vzz_1e21_V_per_m2": -3.82, "asymmetry": 0.0, "Vzz_axis": "along c", "isotope": "93Nb", "quadrupole_coupling_size_MHz": 29.5, "highest_NQR_line_MHz": 4.92}, "Nb2": {"Vzz_1e21_V_per_m2": -1.89, "asymmetry": 0.76, "Vzz_axis": "at right angles to c (towards a neighbouring P)", "isotope": "93Nb", "quadrupole_coupling_size_MHz": 14.6, "highest_NQR_line_MHz": 2.32}, "Fe": {"Vzz_1e21_V_per_m2": 0.96, "asymmetry": 0.87}, "P": {"Vzz_1e21_V_per_m2": 1.44, "asymmetry": 0.89}}}, "ground_state": {"method": "r²SCAN", "program": "dft", "energy_above_hull_meV_per_atom": 1, "magnetic_order": "antiferromagnetic"}, "notes_on_the_results": {"notes": ["By Löwdin's projections, Nb1's d orbitals hold 4.38 electrons, and dxy + dx²−y² − (dxz + dyz)/2 − dz² is −0.06, with z along the axis of Vzz; Nb2's d orbitals hold 4.49 electrons, and dxy + dx²−y² − (dxz + dyz)/2 − dz² is −0.06, with z along the axis of Vzz. These counts move charge from anions to cations, so they compare only between sites with like neighbours, and to about 0.03 electron. A positive imbalance makes Vzz more positive, but uneven p orbitals, which aren't counted, often outweigh it.", "At Fe and P, a coarser mesh of k-points may change the gradient by up to a quarter, or by 0.04 × 10²¹ V/m² where it is small.", "Where the asymmetry is near 1, Vzz's sign and axis say little."]}, "run_times": {"this_property": ["r²SCAN single point with electric field gradients, 2 runs (26 atoms, spin-polarised): 35 s (144 k-points) and 80 s (288 k-points) on 16 vCPUs (AMD EPYC).", "r²SCAN single point (26 atoms, 252 k-points, spin-polarised): 90 s on 16 vCPUs (AMD EPYC).", "Together these used 55 vCPU-minutes."]}}